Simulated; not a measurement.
{"series": "Responses to fields and strains: GaN with 12 Mg on cation sites and 12 X on cation sites, in a cell of 48 formula units, stress-free", "what_changes": "the element X", "about": "These values are gathered from the members' own records, and the series may have further members that aren't given here. A pair of members is compared in the methods that have both. The methods disagree on it if two put it in opposite orders, each by more than any stated margin, and it's otherwise too close to tell if one is within that margin. Signs are counted likewise. A percentage is null where the mean size is within the margin. Agreement between methods doesn't show that they're right.", "quantities": [{"quantity": "the wurtzite phase's static permittivity along c", "methods_and_checks": ["DFT, for one domain at 0 K, from structures that the learned potential PET-MAD proposed. Each functional has its own relaxations. Against measurements, the static permittivity of stress-free cells in r²SCAN+rVV10 had errors of +0 to +1% (2 values) in GaN."], "members": [{"member": "Ti", "r²SCAN+rVV10": 12.77, "r²SCAN": 12.84, "PBEsol": 13.71, "LDA": 13.32, "HSE06": 12.51}, {"member": "Zr", "r²SCAN+rVV10": 15.73, "r²SCAN": 15.48, "PBEsol": 16.78, "LDA": 16.98, "HSE06": 15.38}, {"member": "Hf", "r²SCAN+rVV10": 13.76, "r²SCAN": 13.45, "PBEsol": 14.45, "LDA": 14.44, "HSE06": 13.68}, {"member": "Si", "r²SCAN+rVV10": 10.21, "r²SCAN": 10.29, "PBEsol": 10.88, "LDA": 10.48, "HSE06": 10.04}, {"member": "Ge", "r²SCAN+rVV10": 10.51, "r²SCAN": 10.59, "PBEsol": 11.31, "LDA": 10.83, "HSE06": 10.23}, {"member": "Sn", "note": "Its own record lists a doubt. In PBEsol and LDA the wurtzite phase's gap is under 0.6 eV, where a functional's error in the gap can weigh heavily on the responses.", "r²SCAN+rVV10": 11.7, "r²SCAN": 11.76, "PBEsol": 12.96, "LDA": 12.32, "HSE06": 11.12}], "agreement": {"margin": 0.05, "all methods": {"on_each_member's_sign": {"agree": 6, "disagree": 0}, "on_each_pair's_order": {"agree": 15, "disagree": 0}}, "r²SCAN against r²SCAN+rVV10": {"on_each_member's_sign": {"agree": 6, "disagree": 0}, "on_each_pair's_order": {"agree": 15, "disagree": 0}, "mean_difference": -0.045, "mean_absolute_difference_as_percent_of_the_mean_size": 1.1, "mean_absolute_difference_in_changes_between_members_as_percent_of_their_mean_size": 7.7}, "PBEsol against r²SCAN+rVV10": {"on_each_member's_sign": {"agree": 6, "disagree": 0}, "on_each_pair's_order": {"agree": 15, "disagree": 0}, "mean_difference": 0.902, "mean_absolute_difference_as_percent_of_the_mean_size": 7.2, "mean_absolute_difference_in_changes_between_members_as_percent_of_their_mean_size": 10.9}, "LDA against r²SCAN+rVV10": {"on_each_member's_sign": {"agree": 6, "disagree": 0}, "on_each_pair's_order": {"agree": 15, "disagree": 0}, "mean_difference": 0.615, "mean_absolute_difference_as_percent_of_the_mean_size": 4.9, "mean_absolute_difference_in_changes_between_members_as_percent_of_their_mean_size": 15.7}, "HSE06 against r²SCAN+rVV10": {"on_each_member's_sign": {"agree": 6, "disagree": 0}, "on_each_pair's_order": {"agree": 15, "disagree": 0}, "mean_difference": -0.287, "mean_absolute_difference_as_percent_of_the_mean_size": 2.3, "mean_absolute_difference_in_changes_between_members_as_percent_of_their_mean_size": 8.0}}}, {"quantity": "the wurtzite phase's e33, in C/m²", "methods_and_checks": ["DFT, for one domain at 0 K, from structures that the learned potential PET-MAD proposed. Each functional has its own relaxations. This quantity wasn't checked against measurements in GaN."], "members": [{"member": "Ti", "r²SCAN+rVV10": 1.36, "r²SCAN": 1.28, "PBEsol": 1.36, "LDA": 1.45, "HSE06": 1.28}, {"member": "Zr", "r²SCAN+rVV10": 2.71, "r²SCAN": 2.55, "PBEsol": 2.78, "LDA": 3.02, "HSE06": 2.67}, {"member": "Hf", "r²SCAN+rVV10": 2.53, "r²SCAN": 2.31, "PBEsol": 2.47, "LDA": 2.68, "HSE06": 2.51}, {"member": "Si", "r²SCAN+rVV10": 1.09, "r²SCAN": 1.03, "PBEsol": 1.09, "LDA": 1.15, "HSE06": 1.07}, {"member": "Ge", "r²SCAN+rVV10": 0.95, "r²SCAN": 0.89, "PBEsol": 0.93, "LDA": 1.0, "HSE06": 0.93}, {"member": "Sn", "note": "Its own record lists a doubt. In PBEsol and LDA the wurtzite phase's gap is under 0.6 eV, where a functional's error in the gap can weigh heavily on the responses.", "r²SCAN+rVV10": 1.22, "r²SCAN": 1.14, "PBEsol": 1.18, "LDA": 1.26, "HSE06": 1.16}], "agreement": {"margin": 0.015, "all methods": {"on_each_member's_sign": {"agree": 6, "disagree": 0}, "on_each_pair's_order": {"agree": 15, "disagree": 0}}, "r²SCAN against r²SCAN+rVV10": {"on_each_member's_sign": {"agree": 6, "disagree": 0}, "on_each_pair's_order": {"agree": 15, "disagree": 0}, "mean_difference": -0.11, "mean_absolute_difference_as_percent_of_the_mean_size": 6.7, "mean_absolute_difference_in_changes_between_members_as_percent_of_their_mean_size": 8.3}, "PBEsol against r²SCAN+rVV10": {"on_each_member's_sign": {"agree": 6, "disagree": 0}, "on_each_pair's_order": {"agree": 15, "disagree": 0}, "mean_difference": -0.00833, "mean_absolute_difference_as_percent_of_the_mean_size": 1.9, "mean_absolute_difference_in_changes_between_members_as_percent_of_their_mean_size": 6.0}, "LDA against r²SCAN+rVV10": {"on_each_member's_sign": {"agree": 6, "disagree": 0}, "on_each_pair's_order": {"agree": 15, "disagree": 0}, "mean_difference": 0.117, "mean_absolute_difference_as_percent_of_the_mean_size": 7.1, "mean_absolute_difference_in_changes_between_members_as_percent_of_their_mean_size": 12.7}, "HSE06 against r²SCAN+rVV10": {"on_each_member's_sign": {"agree": 6, "disagree": 0}, "on_each_pair's_order": {"agree": 15, "disagree": 0}, "mean_difference": -0.04, "mean_absolute_difference_as_percent_of_the_mean_size": 2.4, "mean_absolute_difference_in_changes_between_members_as_percent_of_their_mean_size": 3.3}}}, {"quantity": "the wurtzite phase's d33 with its plane clamped, in pm/V", "methods_and_checks": ["DFT, for one domain at 0 K, from structures that the learned potential PET-MAD proposed. Each functional has its own relaxations. This quantity wasn't checked against measurements in GaN."], "members": [{"member": "Ti", "r²SCAN+rVV10": 5.51, "r²SCAN": 5.16, "PBEsol": 5.86, "LDA": 5.96, "HSE06": 5.11}, {"member": "Zr", "r²SCAN+rVV10": 15.72, "r²SCAN": 14.56, "PBEsol": 17.77, "LDA": 18.72, "HSE06": 15.53}, {"member": "Hf", "r²SCAN+rVV10": 14.38, "r²SCAN": 12.84, "PBEsol": 15.17, "LDA": 15.89, "HSE06": 14.48}, {"member": "Si", "r²SCAN+rVV10": 3.14, "r²SCAN": 2.99, "PBEsol": 3.34, "LDA": 3.32, "HSE06": 3.08}, {"member": "Ge", "r²SCAN+rVV10": 2.87, "r²SCAN": 2.71, "PBEsol": 2.99, "LDA": 3.01, "HSE06": 2.81}, {"member": "Sn", "note": "Its own record lists a doubt. In PBEsol and LDA the wurtzite phase's gap is under 0.6 eV, where a functional's error in the gap can weigh heavily on the responses.", "r²SCAN+rVV10": 4.28, "r²SCAN": 4.06, "PBEsol": 4.4, "LDA": 4.42, "HSE06": 4.06}], "agreement": {"margin": 0.05, "all methods": {"on_each_member's_sign": {"agree": 6, "disagree": 0}, "on_each_pair's_order": {"agree": 15, "disagree": 0}}, "r²SCAN against r²SCAN+rVV10": {"on_each_member's_sign": {"agree": 6, "disagree": 0}, "on_each_pair's_order": {"agree": 15, "disagree": 0}, "mean_difference": -0.597, "mean_absolute_difference_as_percent_of_the_mean_size": 7.8, "mean_absolute_difference_in_changes_between_members_as_percent_of_their_mean_size": 10.2}, "PBEsol against r²SCAN+rVV10": {"on_each_member's_sign": {"agree": 6, "disagree": 0}, "on_each_pair's_order": {"agree": 15, "disagree": 0}, "mean_difference": 0.605, "mean_absolute_difference_as_percent_of_the_mean_size": 7.9, "mean_absolute_difference_in_changes_between_members_as_percent_of_their_mean_size": 11.9}, "LDA against r²SCAN+rVV10": {"on_each_member's_sign": {"agree": 6, "disagree": 0}, "on_each_pair's_order": {"agree": 15, "disagree": 0}, "mean_difference": 0.903, "mean_absolute_difference_as_percent_of_the_mean_size": 11.8, "mean_absolute_difference_in_changes_between_members_as_percent_of_their_mean_size": 18.8}, "HSE06 against r²SCAN+rVV10": {"on_each_member's_sign": {"agree": 6, "disagree": 0}, "on_each_pair's_order": {"agree": 15, "disagree": 0}, "mean_difference": -0.138, "mean_absolute_difference_as_percent_of_the_mean_size": 2.2, "mean_absolute_difference_in_changes_between_members_as_percent_of_their_mean_size": 3.1}}}, {"quantity": "the wurtzite phase's thickness coupling kt², in %", "methods_and_checks": ["DFT, for one domain at 0 K, from structures that the learned potential PET-MAD proposed. Each functional has its own relaxations. This quantity wasn't checked against measurements in GaN."], "members": [{"member": "Ti", "r²SCAN+rVV10": 6.2, "r²SCAN": 5.5, "PBEsol": 6.2, "LDA": 6.8, "HSE06": 5.6}, {"member": "Zr", "r²SCAN+rVV10": 23.4, "r²SCAN": 21.3, "PBEsol": 25.0, "LDA": 27.3, "HSE06": 23.3}, {"member": "Hf", "r²SCAN+rVV10": 23.0, "r²SCAN": 20.0, "PBEsol": 22.7, "LDA": 25.0, "HSE06": 23.1}, {"member": "Si", "r²SCAN+rVV10": 3.6, "r²SCAN": 3.3, "PBEsol": 3.6, "LDA": 4.0, "HSE06": 3.6}, {"member": "Ge", "r²SCAN+rVV10": 2.9, "r²SCAN": 2.5, "PBEsol": 2.7, "LDA": 3.0, "HSE06": 2.8}, {"member": "Sn", "note": "Its own record lists a doubt. In PBEsol and LDA the wurtzite phase's gap is under 0.6 eV, where a functional's error in the gap can weigh heavily on the responses.", "r²SCAN+rVV10": 4.8, "r²SCAN": 4.3, "PBEsol": 4.3, "LDA": 4.9, "HSE06": 4.6}], "agreement": {"margin": 0.15, "all methods": {"on_each_member's_sign": {"agree": 6, "disagree": 0}, "on_each_pair's_order": {"agree": 15, "disagree": 0}}, "r²SCAN against r²SCAN+rVV10": {"on_each_member's_sign": {"agree": 6, "disagree": 0}, "on_each_pair's_order": {"agree": 15, "disagree": 0}, "mean_difference": -1.17, "mean_absolute_difference_as_percent_of_the_mean_size": 11.0, "mean_absolute_difference_in_changes_between_members_as_percent_of_their_mean_size": 11.6}, "PBEsol against r²SCAN+rVV10": {"on_each_member's_sign": {"agree": 6, "disagree": 0}, "on_each_pair's_order": {"agree": 15, "disagree": 0}, "mean_difference": 0.1, "mean_absolute_difference_as_percent_of_the_mean_size": 4.1, "mean_absolute_difference_in_changes_between_members_as_percent_of_their_mean_size": 7.2}, "LDA against r²SCAN+rVV10": {"on_each_member's_sign": {"agree": 6, "disagree": 0}, "on_each_pair's_order": {"agree": 15, "disagree": 0}, "mean_difference": 1.18, "mean_absolute_difference_as_percent_of_the_mean_size": 11.1, "mean_absolute_difference_in_changes_between_members_as_percent_of_their_mean_size": 15.4}, "HSE06 against r²SCAN+rVV10": {"on_each_member's_sign": {"agree": 6, "disagree": 0}, "on_each_pair's_order": {"agree": 15, "disagree": 0}, "mean_difference": -0.15, "mean_absolute_difference_as_percent_of_the_mean_size": 1.7, "mean_absolute_difference_in_changes_between_members_as_percent_of_their_mean_size": 2.5}}}, {"quantity": "the wurtzite phase's C33, in GPa", "methods_and_checks": ["DFT, for one domain at 0 K, from structures that the learned potential PET-MAD proposed. Each functional has its own relaxations. Against measurements, the stiffness of stress-free cells in r²SCAN+rVV10 had errors of −2 to +5% (5 values) in GaN."], "members": [{"member": "Ti", "r²SCAN+rVV10": 247.0, "r²SCAN": 248.0, "PBEsol": 232.0, "LDA": 244.0, "HSE06": 251.0}, {"member": "Zr", "r²SCAN+rVV10": 173.0, "r²SCAN": 175.0, "PBEsol": 157.0, "LDA": 162.0, "HSE06": 172.0}, {"member": "Hf", "r²SCAN+rVV10": 176.0, "r²SCAN": 180.0, "PBEsol": 163.0, "LDA": 169.0, "HSE06": 174.0}, {"member": "Si", "r²SCAN+rVV10": 348.0, "r²SCAN": 345.0, "PBEsol": 326.0, "LDA": 347.0, "HSE06": 347.0}, {"member": "Ge", "r²SCAN+rVV10": 331.0, "r²SCAN": 328.0, "PBEsol": 310.0, "LDA": 331.0, "HSE06": 332.0}, {"member": "Sn", "note": "Its own record lists a doubt. In PBEsol and LDA the wurtzite phase's gap is under 0.6 eV, where a functional's error in the gap can weigh heavily on the responses.", "r²SCAN+rVV10": 284.0, "r²SCAN": 282.0, "PBEsol": 267.0, "LDA": 285.0, "HSE06": 287.0}], "agreement": {"margin": 1.5, "all methods": {"on_each_member's_sign": {"agree": 6, "disagree": 0}, "on_each_pair's_order": {"agree": 15, "disagree": 0}}, "r²SCAN against r²SCAN+rVV10": {"on_each_member's_sign": {"agree": 6, "disagree": 0}, "on_each_pair's_order": {"agree": 15, "disagree": 0}, "mean_difference": -0.167, "mean_absolute_difference_as_percent_of_the_mean_size": 1.0, "mean_absolute_difference_in_changes_between_members_as_percent_of_their_mean_size": 3.8}, "PBEsol against r²SCAN+rVV10": {"on_each_member's_sign": {"agree": 6, "disagree": 0}, "on_each_pair's_order": {"agree": 15, "disagree": 0}, "mean_difference": -17.3, "mean_absolute_difference_as_percent_of_the_mean_size": 6.7, "mean_absolute_difference_in_changes_between_members_as_percent_of_their_mean_size": 4.6}, "LDA against r²SCAN+rVV10": {"on_each_member's_sign": {"agree": 6, "disagree": 0}, "on_each_pair's_order": {"agree": 15, "disagree": 0}, "mean_difference": -3.5, "mean_absolute_difference_as_percent_of_the_mean_size": 1.5, "mean_absolute_difference_in_changes_between_members_as_percent_of_their_mean_size": 6.0}, "HSE06 against r²SCAN+rVV10": {"on_each_member's_sign": {"agree": 6, "disagree": 0}, "on_each_pair's_order": {"agree": 15, "disagree": 0}, "mean_difference": 0.667, "mean_absolute_difference_as_percent_of_the_mean_size": 0.8, "mean_absolute_difference_in_changes_between_members_as_percent_of_their_mean_size": 3.2}}}]}